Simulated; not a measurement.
{"step": "Al(C2H5)F2* → AlF2* + C2H5*", "face": "CoAl(110)", "about": "Part of a network of reactions for the thermal atomic layer deposition of CoAl on itself. The slab was cut from the crystal at rev-vdW-DF2's lattice (a = 2.839 Å), and is 6.2 Å thick, with its lowest 50% of atoms held and Al and Co outermost. It's the face that NiAl and RhAl have lowest in rev-vdW-DF2, and its surface energy is 5% above that of CoAl's own lowest, (210), at the middle of the film's range of chemical potentials. In rev-vdW-DF2's tests of this slab with Cl, CO and an adatom, a finer k-mesh than the energies' moved an energy of adsorption by up to 0.02 eV (0.8%), a wider cell (where the site was the same) by 0.006 eV (0.3%), and more held layers by 0.04 eV (1.9%), where the percentages are of those energies' mean size. The clean slab has no moment in rev-vdW-DF2, but r²SCAN+rVV10 has a magnetic state that is 41 meV an atom lower, which isn't used.", "method": "Plane-wave PAW DFT in our DFT code. rev-vdW-DF2 made the structures and vibrations, from starts that learned potentials proposed, and r²SCAN+rVV10, optB88-vdW and RPBE are single points on those structures. optB88-vdW is close kin to rev-vdW-DF2, so their agreement shows little, and RPBE has no dispersion, so it binds large fragments too weakly. A star marks what is adsorbed. Each fragment is alone in its cell on a clean face, where a film that grows is crowded and rough. Energies are electronic, with no zero-point energy unless they say so. The slab is Al32Co32, with its lowest 32 atoms held, in a cell of 0.91 nm² by 25 Å, with a dipole correction. Its k-mesh is 2×2 shifted for structures and 3×3 shifted for energies, which are extrapolated from a Gaussian smearing of 0.2 eV. Each energy had a search for lower electronic states. rev-vdW-DF2's also tested for a magnet, and the other methods have spin only where it found one. Wavenumbers are with the slab held still, so by the reduced mass the stretch of a bond to one of its atoms is too low, by up to about half where that atom is much the lighter. Reactants and products are each at their lowest found, and apart, from runs that aren't among those timed here. Free molecules and solids were relaxed in rev-vdW-DF2 too, in cells and meshes of their own, and each method has one cutoff for them and the slab. Atoms count as bonded within 1.22 times the sum of their covalent radii plus 0.1 Å, and hollows of different stacking aren't told apart.", "search": "The learned potential PET-MAD began 18 scans and 40 guesses with the bonds half made, and refined the lowest, which it also tried at 24 other places. Another learned potential climbed from 32 copies of the lowest tops. DFT tried 2 of the lowest paths, and a lower one may exist. Moves between sites and conformers are taken to be faster than the step. One calculator jumped between all these structures, which is the likely cause of any warning on its trajectory's energy.", "known_errors": ["Against 15 barriers of small molecules on Ru, Rh, Ir and NiAl, derived from measurements (three are those of functionals that match molecular beams, one of them RPBE), the mean absolute error was 0.41 eV (46% of the mean size) in rev-vdW-DF2, 0.50 (55%) in r²SCAN+rVV10, 0.35 (39%) in optB88-vdW and 0.16 (18%) in RPBE. On average rev-vdW-DF2 put the 7 from the gas 0.56 eV (77%) too low, the 5 splittings on the surface 0.29 eV (31%) too low and the 3 recombinations 0.28 eV (22%) too high. In rev-vdW-DF2, 29 differences between them of over 0.2 eV (0.87 on average) were 58% off, and 86% had the right sign. So rev-vdW-DF2 missed our pass mark (0.2 eV and 25%, with differences under 50% off and 85% right in sign). RPBE met it. Trends between faces are barely tested. No measured case had a halogen, a precursor or a large ligand, or was on Mo or a silicide.", "In all 26 whole reactions that were checked against tabulated enthalpies (of metal halides, carbonyls and RuO₄), all four methods put the way from the gaseous precursor to the film too far uphill, by a mean 1.6 to 1.9 eV a molecule (47% to 57% of the mean size). Their spread doesn't show this error, and how it's shared among the steps is unknown.", "A random 162 steps were searched again on PET-MAD alone, about three times as hard and from another seed. In rev-vdW-DF2 its top was over 0.1 eV lower (about 14% of a typical barrier) in 24, and that much higher in 11. Only 10 of the lower ones were converged saddles that lead to the products, and those were at most 0.5 eV lower.", "As a test of the program alone, VASP made r²SCAN+rVV10 single points on the same structures for 1099 steps of smaller fragments without spin. Its barriers differed from our DFT code's by a mean 0.004 eV (0.6% of their mean size), and by at most 0.03."], "outcome": "In DFT a rough band between a minimum of the reactants and one of the products showed no saddle above both, so the top is the highest minimum on it.", "top_above_the_reactants_eV": {"rev-vdW-DF2": 0.14, "r²SCAN+rVV10": -0.06, "optB88-vdW": 0.31, "RPBE": 0.48, "range": "0.54 eV, 218% of their mean size (0.37 eV without RPBE)"}, "top_above_the_free_molecule_eV": {"rev-vdW-DF2": -1.62, "r²SCAN+rVV10": -2.01, "optB88-vdW": -1.54, "RPBE": -0.45, "range": "1.56 eV, 111% of their mean size (0.47 eV without RPBE)", "signs": "agree"}, "reaction_energy_eV": {"rev-vdW-DF2": -0.23, "r²SCAN+rVV10": -0.38, "optB88-vdW": -0.03, "RPBE": 0.02, "range": "0.40 eV, 242% of their mean size (0.35 eV without RPBE)", "signs": "too near zero to tell"}, "rates": {"about": "By transition-state theory, at kT/h over the highest in free energy of the top and the two sides, with no tunnelling, diffusion or count of equivalent paths. Where two fragments meet, a constant is per site, and is to be multiplied by both coverages. The adsorbate's atoms vibrate harmonically on a rigid slab, with imaginary modes and those under 50 cm⁻¹ raised to that, which understates the entropy of what is loosely bound.", "°C": [200, 300, 400], "forward": {"rev-vdW-DF2_zero_point_change_to_the_top_eV": -0.03, "rev-vdW-DF2_prefactor_over_the_top_at_300_°C_per_s": "5.6e+12", "log10_rate_constant_per_s": {"rev-vdW-DF2": [11.5, 11.8, 12.0], "r²SCAN+rVV10": [13.0, 13.1, 13.1], "optB88-vdW": [9.7, 10.3, 10.7], "RPBE": [7.9, 8.8, 9.4], "range": [5.1, 4.3, 3.7], "range_without_RPBE": [3.3, 2.8, 2.4]}}, "backward": {"rev-vdW-DF2_zero_point_change_to_the_top_eV": 0.04, "rev-vdW-DF2_prefactor_over_the_top_at_300_°C_per_s": "4.4e+12", "log10_rate_constant_per_s": {"rev-vdW-DF2": [8.3, 9.1, 9.6], "r²SCAN+rVV10": [8.1, 9.0, 9.7], "optB88-vdW": [8.5, 9.3, 9.8], "RPBE": [7.3, 8.2, 8.9], "range": [1.2, 1.1, 0.9], "range_without_RPBE": [0.4, 0.3, 0.2]}}, "from_the_gas": {"about": "Of an ideal gas that is trapped at every collision, and then either leaves or takes this step, on 15 sites a nm².", "collisions_per_site_and_s_at_10_Pa": [8300.0, 7600.0, 7000.0], "log10_chance_per_collision": {"rev-vdW-DF2": [0.0, 0.0, 0.0], "r²SCAN+rVV10": [0.0, 0.0, 0.0], "optB88-vdW": [0.0, 0.0, 0.0], "RPBE": [-1.0, -1.6, -2.0], "range": [1.0, 1.6, 2.0], "range_without_RPBE": [0.0, 0.0, 0.0]}}}, "in_rev-vdW-DF2": {"apart": {"Al(C2H5)F2*": "Al to 2 Al and 1 Co; F to 1 Al (×2)", "AlF2*": "Al to 2 Al and 2 Co; F to 1 Al", "C2H5*": "C to 1 Al and 2 Co"}, "along_the_path": {"before": {"eV_against_the_top_on_the_structures_mesh": 0.0, "parting_Al1–C2_Å": 2.61, "bonded": "Al to 2 Al and 2 Co; C to 1 Co; H to 1 Co; F to 1 Al"}, "top": {"eV_against_the_top_on_the_structures_mesh": 0.0, "parting_Al1–C2_Å": 2.61, "bonded": "Al to 2 Al and 2 Co; C to 1 Co; H to 1 Co; F to 1 Al"}, "after": {"eV_against_the_top_on_the_structures_mesh": -0.17, "parting_Al1–C2_Å": 3.74, "bonded": "Al to 2 Al and 1 Co; C to 1 Al and 2 Co; H to 1 Co (×2); C to 1 Co; F to 1 Al"}}, "at_the_top": {"bonds_to_the_slab_Å": {"Al1–Co(s)": [2.32, 2.57], "Al1–Al(s)": [2.69, 2.87], "C2–Co(s)": [2.12], "H7–Co(s)": [1.76], "F9–Al(s)": [1.99]}, "own_bonds_Å": {"C2–C5": 1.53, "C5–H7": 1.15, "Al1–F9": 1.8, "Al1–F10": 1.67}, "bader_charge_e": -0.12, "bader_charges_e": {"Al1": 2.07, "C2": -0.3, "C5": -0.01, "F9": -0.94, "F10": -0.88}, "work_function_eV": {"clean": 5.0, "with_it": 5.11}, "d_band_centre_of_the_bonded_atoms_when_clean_eV": -0.72, "largest_move_of_a_slab_atom_Å": 0.25, "wavenumbers_cm-1": "62 67 95 114 150 168 185 214 221 243 304 348 429 534 582 799 901 977 990 1184 1273 1295 1391 1396 1509 2389 2832 2858 2898 2990", "structure_Å": "Al1 0.00 0.00 1.84; C2 1.76 1.93 1.97; H3 1.09 1.61 2.80; H4 2.67 1.33 2.19; C5 2.06 3.39 2.31; H6 2.67 3.46 3.24; H7 2.77 3.96 1.61; H8 1.16 3.99 2.46; F9 1.54 -0.89 2.08; F10 -0.71 0.33 3.32; Al(s) -1.55 1.49 -0.05; Al(s) 1.84 -0.91 0.12; Co(s) 0.97 1.55 0.04; Co(s) -0.71 -0.83 -0.20; Co(s) 2.57 3.79 -0.13"}}, "notes": ["Another path has a saddle in rev-vdW-DF2, at +0.57 eV from this top.", "No barrier was sought between the gas and its adsorbed state.", "In r²SCAN+rVV10 the top lies below the reactants or the products, so the barrier is only the rise to the higher of those."], "run_times": ["a search for a fragment's poses with the learned potential PET-MAD (74 atoms): 518 s on 16 vCPUs (AMD EPYC).", "a search for a step's saddles with the learned potential PET-MAD (74 atoms): 892 s on 16 vCPUs (Intel Xeon).", "rev-vdW-DF2 search for a saddle and its ends in our DFT code, with the learned potential PET-MAD choosing the steps, 2 runs (74 atoms): 111 to 905 s each on 16 vCPUs (AMD EPYC, Intel Xeon).", "rev-vdW-DF2 relaxation of a slab in our DFT code (64 atoms): 17 s on 16 vCPUs (AMD EPYC).", "rev-vdW-DF2 single point on a slab in our DFT code, with a search for lower electronic states, 3 runs (64 to 74 atoms): 11 to 274 s each on 16 vCPUs (AMD EPYC).", "r²SCAN+rVV10 single point on a slab in our DFT code, with a search for lower electronic states, 2 runs (64 to 74 atoms): 66 to 395 s each on 16 vCPUs (AMD EPYC, Intel Xeon).", "optB88-vdW single point on a slab in our DFT code, with a search for lower electronic states, 2 runs (64 to 74 atoms): 23 to 32 s each on 16 vCPUs (AMD EPYC).", "RPBE single point on a slab in our DFT code, with a search for lower electronic states, 2 runs (64 to 74 atoms): 18 to 62 s each on 16 vCPUs (AMD EPYC).", "searches for saddles and their ends with a learned potential, and not DFT (74 atoms): 8 s on one shared H100.", "rev-vdW-DF2 force constants of an adsorbate by finite differences in our DFT code, 2 runs (74 atoms): 327 to 332 s each on 16 vCPUs (AMD EPYC)."]}